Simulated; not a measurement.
{"formula": "PbY6O12", "space_group": "P-1", "property": "effective masses", "method": {"name": "r²SCAN without spin–orbit coupling or phonons, as the bare bands' conductivity masses, averaged over each edge's carriers at 300 K", "program": "The DFT code and BoltzTraP2 26.3.1", "known_error": "We have no test on magnets or on bands as narrow as its holes', whose masses depend strongly on the functional, and whose real carriers often hop as small polarons."}, "notes": ["A carrier's mass is the harmonic mean over directions.", "The distance to the next band is the least at one k-point, among the states within 0.1 eV of the edge.", "A density-of-states mass is that of one band with both spins which would hold as many carriers.", "Spin–orbit coupling on its heavy atoms can change the masses markedly.", "The moments are held in their order, which a real crystal may have lost at 300 K. Another order, even of nearly the same energy, can halve or double a heavy mass.", "The remaining notes are on the crystal's structure and ground state.", "Where the moments lie on non-metals, the gap in r²SCAN can be far narrower than a hybrid functional's.", "r²SCAN can choose the wrong magnetic order, or give one to a crystal that really has none."], "caution": "Some of these results are doubtful; see the notes after them.", "structure": {"cell": {"a": 6.366, "b": 6.594, "c": 6.64, "alpha": 98.67, "beta": 102.47, "gamma": 96.7}, "sites": [["Pb", "1a", 0, 0, 0], ["Y", "2i", 0.1519, 0.6127, 0.2938], ["Y", "2i", 0.3048, 0.1299, 0.6016], ["Y", "2i", 0.3831, 0.6866, 0.8531], ["O", "2i", 0.0465, 0.682, 0.93], ["O", "2i", 0.0535, 0.9392, 0.312], ["O", "2i", 0.1593, 0.4352, 0.5721], ["O", "2i", 0.3375, 0.0551, 0.9449], ["O", "2i", 0.4214, 0.819, 0.5688], ["O", "2i", 0.4506, 0.5951, 0.1809]], "relaxed_in": "r²SCAN", "starting_structure": "a calculated one from the Alexandria database"}, "values": {"electron_mass_mₑ": 1.9, "electron_masses_by_direction_mₑ": {"at 7° from a": 0.72, "at 8° from the normal to the ab plane": 6.5, "at 7° from b": 28}, "electron_density_of_states_mass_mₑ": 2.4, "effective_density_of_conduction_states_at_300_K_per_cm3": 9.6e+19, "distance_to_the_next_conduction_band_of_its_spin_eV": 0.17, "distance_to_the_conduction_bottom_of_the_other_spin_eV": 0.31, "hole_mass_mₑ": 3.4, "hole_masses_by_direction_mₑ": {"at 4° from [011]": 1.8, "at 9° from [1−11]": 5.4, "at 24° from the normal to the bc plane": 8.0}, "hole_density_of_states_mass_mₑ": 3.9, "effective_density_of_valence_states_at_300_K_per_cm3": 1.9e+20, "distance_to_the_next_valence_band_of_its_spin_eV": 0.0, "distance_to_the_valence_top_of_the_other_spin_eV": 0.03}, "ground_state": {"method": "r²SCAN", "program": "dft", "energy_above_hull_meV_per_atom": 60, "magnetic_order": "ferrimagnetic", "kind_of_order_is_decided_in_this_method": false}, "notes_on_the_results": {"notes": ["The gap of these bands, 0.68 eV, is well under HSE06's, 1.71, so their edges may be other states than the real ones, or have other shapes.", "The magnetic cell is twice as large as the crystal's primitive cell. That folds the bands, so the next band can be the same one, brought from another wavevector.", "The remaining notes are on the crystal's structure and ground state.", "The crystal's relaxation began in space group R-3 with 19 atoms in the primitive cell, and didn't keep that symmetry.", "Against the structure on which the magnetic orders were first compared, the lowest one's relaxation strains the crystal by up to 4.9% and shifts atoms by up to 0.16 Å.", "The ground state's band edges weren't searched for again with spin–orbit coupling, so its gap with that may be too wide."]}, "run_times": {"this_property": ["r²SCAN single point with band energies, 7 runs (38 atoms, 256 k-points, spin-polarised): from 2.2 min to 12 min (both of those: bands at 160 k-points) on 16 vCPUs, summing to 38 min.", "BoltzTraP2, band interpolation and Boltzmann transport (38 atoms, 21 bands, 595 irreducible k-points): 12 s on 4 vCPUs (AMD EPYC).", "Together these used 10 vCPU-hours."]}}